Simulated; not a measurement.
{"formula": "Sr2ZrTiO6", "space_group": "P4mm", "property": "elastic stiffness", "method": {"name": "r²SCAN, from the stresses under small strains with the atoms relaxed, at 0 K", "program": "dft", "known_error": "In our tests of r²SCAN on semiconductors and insulators without moments, the bulk modulus was typically 6% from the measured one (167 crystals), and the shear modulus 4%, mostly too high (57)."}, "notes": ["The remaining notes are on the crystal's structure and ground state.", "The gap in r²SCAN is typically 20 to 30% too narrow, by our tests."], "caution": "Some of these results are doubtful; see the notes after them.", "values": {"bulk_modulus_GPa": null, "shear_modulus_GPa": null, "young_modulus_GPa": null, "poisson_ratio": null, "elastically_stable": null, "elastic_constants_GPa": null, "density_g_per_cm3": 5.16}, "structure": {"cell": {"a": 4.024, "c": 8.149}, "sites": [["Sr", "1a", 0, 0, 0], ["Sr", "1a", 0, 0, 0.467], ["Zr", "1b", 0.5, 0.5, 0.7224], ["Ti", "1b", 0.5, 0.5, 0.2239], ["O", "1b", 0.5, 0.5, 0.4469], ["O", "1b", 0.5, 0.5, 0.9712], ["O", "2c", 0.5, 0, 0.2099], ["O", "2c", 0.5, 0, 0.6912]], "relaxed_in": "r²SCAN", "starting_structure": "a calculated one from the Materials Project"}, "ground_state": {"method": "r²SCAN", "program": "dft", "energy_above_hull_meV_per_atom": 47, "magnetic_order": "none"}, "notes_on_the_results": {"notes": ["Two cells with opposite strains lie on average 1.32 meV per atom lower than they would if their stress were linear in the strain, so the stresses give no reliable elastic constants. That happens where the structure is a shallow saddle at 0 K, so that a small strain of either sign tips its atoms off their places.", "A linear fit to the stresses all the same gives, in GPa, C₁₁ = 262, C₁₂ = 101, C₁₃ = 117, C₃₃ = 189, C₄₄ = 57.5, C₆₆ = 96.0 (atoms relaxed under strains of about 1%, x along a and y in the plane of a and b). Hill's mean of those gives a bulk modulus of 153 GPa and a shear modulus of 64.9 GPa. These numbers may be far off, and don't count as results.", "The remaining notes are on the crystal's structure and ground state.", "Another structure of this formula, one from the Materials Project in space group I4/m, lies 33 meV per atom below the crystal."]}, "run_times": {"this_property": ["r²SCAN relaxation in a fixed cell for the elastic constants, 2 runs (10 atoms, 150 k-points): 12 s (9 steps) and 15 s (8 steps) on 16 vCPUs (AMD EPYC).", "r²SCAN relaxation in a fixed cell for the elastic constants, 3 runs (10 atoms, 150 k-points): from 23 s (1 step) to 2.1 min (7 steps) on 4 vCPUs, summing to 3.2 min.", "Together these used 20 vCPU-minutes."]}}